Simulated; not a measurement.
{"formula": "Y2O3", "space_group": "Ia-3", "property": "sound speeds, the Debye temperature, and rough estimates of the thermal conductivity", "method": {"name": "Christoffel's equation for sound, starting from the crystal as relaxed in MS2", "program": "VASP 6.6.1", "in_general": "The elastic constants, from strained cells in the ground state's own method, give the speeds and the Debye temperature. Cahill's model gives the conductivity of a glass, and Slack's formula a rough one for the crystal, with no scattering calculated and the anharmonicity guessed from Poisson's ratio. In our test on 51 measured crystals, with r²SCAN's elastic constants, Slack's was typically off by a factor of 2.6, either way. The ground state's own program gives the stresses. Our own scripts fit the elastic constants to them, and apply the published formulas."}, "values": {"longitudinal_sound_speed_of_a_polycrystal_in_km/s": null, "shear_sound_speed_of_a_polycrystal_in_km/s": null, "Debye_mean_of_the_sound_speeds_in_km/s": null, "highest_sound_speed_in_any_direction_in_km/s": null, "lowest_sound_speed_in_any_direction_in_km/s": null, "acoustic_impedance_of_a_polycrystal_in_MRayl": null, "Debye_temperature_from_the_elastic_constants_in_K": null, "least_lattice_thermal_conductivity_at_300_K_by_Cahill's_model_in_W/(m_K)": null, "lattice_thermal_conductivity_at_300_K_by_Slack's_formula_in_W/(m_K)": null}, "structure": {"cell": {"a": 10.591}, "sites": [["Y", "8a", 0, 0, 0], ["Y", "24d", 0.2823, 0, 0.25], ["O", "48e", 0.0985, 0.141, 0.6296]], "relaxed_in": "MS2", "starting_structure": "a measured one from the Crystallography Open Database"}, "notes_on_the_results": {"notes": ["Sound, from the elastic constants by VASP's MS2: not settled. Two cells with opposite strains lie on average 0.07 meV per atom lower than they would if their stress were linear in the strain, so the stresses give no reliable elastic constants. That happens where the atoms are about to shift off their places, and any strain of that kind tips them."]}, "run_times": {"this_calculation": ["The learned potential PET-OMat, finite-difference Hessian to precondition DFT's relaxation, 3 runs (40 atoms): 9 to 12 s each on 4 vCPUs (Intel Xeon), summing to 33 s.", "VASP, MS2 relaxation in a fixed cell for the elastic constants, 2 runs (40 atoms, 32 k-points, 3 steps): 14 to 15 min each on 32 vCPUs (AMD EPYC).", "VASP, MS2 relaxation in a fixed cell for the elastic constants (40 atoms, 32 k-points, 2 steps): 7.8 min on 16 vCPUs (Intel Xeon).", "Together these used 18 vCPU-hours."]}}